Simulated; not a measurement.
{"formula": "Y3AlO6", "space_group": "Cmc2_1", "property": "point defect", "of": {"defect": "N on O's site", "site": ["O", "4a", 0, 0.4548, 0.7065]}, "method": {"name": "r²SCAN supercell at one k-point, searched from several starting structures in PBEsol, relaxed in VASP, given its energies by single points in our DFT code, corrected for its size, and set against HSE06's band edges", "program": "VASP 6.6.1 for the supercells' structures, with our DFT code for their energies, our DFT code for the band edges and the permittivity, and pydefect 0.10.1 for the correction", "known_error": "Twenty-four acceptors' levels were 0.26 eV from measured ones on average, and mostly too deep; formation energies were 0.5 eV off for Schottky and Frenkel pairs, nearly all in halides, and a like calculation of neutral oxygen vacancies was 0.8 eV off. All those tests but the oxygen vacancies' had VASP's energies for the supercells, and not our DFT code's. The cells weren't relaxed again in our DFT code, which would usually change the energies only slightly. A capture's relaxation and emission peak are more sensitive to that."}, "notes": ["The remaining notes are on the crystal's structure and ground state.", "The gap in r²SCAN is typically 20 to 30% too narrow, by our tests."], "caution": "Some of these results are doubtful; see the notes after them.", "structure": {"cell": {"a": 8.818, "b": 11.051, "c": 5.355}, "sites": [["Y", "4a", 0, 0.1032, 0], ["Y", "8b", 0.1927, 0.3941, 0.0447], ["Al", "4a", 0, 0.3056, 0.5813], ["O", "4a", 0, 0.2864, 0.2539], ["O", "4a", 0, 0.4548, 0.7065], ["O", "8b", 0.153, 0.238, 0.7453], ["O", "8b", 0.1605, 0.0157, 0.2738]], "relaxed_in": "r²SCAN", "starting_structure": "a calculated one from the Materials Project"}, "values": {"host_band_gap_eV": 6.08, "stable_charges": null, "transition_levels": [{"charges": "+3/+2", "above_valence_band_eV": null, "below_conduction_band_eV": null}, {"charges": "+2/+1", "above_valence_band_eV": null, "below_conduction_band_eV": null}, {"charges": "+1/0", "above_valence_band_eV": null, "below_conduction_band_eV": null}, {"charges": "0/-1", "above_valence_band_eV": null, "below_conduction_band_eV": null}], "formation_energy_with_fermi_level_at_valence_band_top_eV": {"+3": null, "+2": null, "+1": null, "0": 2.32, "-1": 4.46}, "formation_energy_with_fermi_level_in_mid_gap_eV": 1.42, "growth_for_these_energies": {"favours_the_defect": "most", "chemical_potentials_from_elements_at_0_K_eV": {"N": -1.03, "O": -4.19}, "in_equilibrium_with": ["the phases into which the crystal would decompose, in its place", "N₂ gas at 1000 K and 1 bar", "solid Y₂O₃ from the Materials Project", "solid YAlO₃ from the Materials Project", "solid AlN from the Materials Project"]}, "unpaired_electrons": {"+3": null, "+2": null, "+1": null, "0": 1, "-1": 0}, "capture_of_a_carrier": {"charge_before": 0, "captures": "electron", "zero_phonon_line_eV": 3.94, "relaxation_energy_eV": 1.37, "mean_phonon_energy_meV": 54, "huang_rhys_factor": null, "classical_barrier_to_nonradiative_capture_eV": null, "emission_peak_if_radiative_eV": 2.57, "emission_width_at_300_K_eV": 0.73}}, "ground_state": {"method": "r²SCAN", "program": "our DFT code", "energy_above_hull_meV_per_atom": 15, "magnetic_order": "none"}, "notes_on_the_results": {"notes": ["Charges from +3 to −1 were calculated, in a supercell of 80 atoms whose images lie 10.3 Å apart. There, at one mean-value k-point, away from Γ, VASP relaxed 20 defect structures with PBEsol, and then, with r²SCAN, the best at each charge that the defect held. A relaxation stops, often at its first step in the second functional, once it is predicted to gain under 4 meV more in the first or 8 meV in the second, and that gain is counted. One that runs out of steps may have up to 50 meV left. The size correction (after Kumagai and Oba) uses a static permittivity of 12.8 to 13.7 by axis. Of three sites it is on the one that is lowest at a charge of −1, by 0.31 and 0.57 eV in PBEsol. Its other charges were started only there, and on another site its levels may differ. Of the four sites that O has, only three were calculated.", "Aligned by the mean electrostatic potential, HSE06's valence-band top lies 0.76 eV below r²SCAN's, and its conduction-band bottom 0.21 eV above r²SCAN's, whose gap is 5.10 eV with the supercell's settings. Unless it is said below, a deep level stays put while those edges move, so its depth changes by that edge's shift.", "The formation energies and levels are from single points in our DFT code with r²SCAN, at the same k-point, on the structures that VASP relaxed: the perfect cell's and the defect's at charges of +3, +2, +1, 0 and −1. The elements' energies are our DFT code's too, as the chemical potentials are. The structures, the spins, the orbitals that decide which states count and the relaxation that follows a capture are VASP's. So are r²SCAN's own gap and band edges above, and the energy by which the perfect crystal traps a carrier, which therefore compares only roughly with the energies here.", "At a charge of −1, it has 1 Al at 1.83 Å and 4 Y at 2.44 to 2.48 Å, where O had 1 Al at 1.78 Å and 4 Y at 2.54 to 2.57 Å. At a charge of 0, with one unpaired electron and 72% of the atoms' spin on one N, it has 1 Al at 1.88 Å and 4 Y at 2.45 to 2.76 Å, where O had 1 Al at 1.78 Å and 4 Y at 2.54 to 2.57 Å. At a charge of +1, it has 1 O at 1.57 Å, 1 Al at 1.97 Å and 4 Y at 2.48 to 2.69 Å, where O had 1 Al at 1.78 Å and 4 Y at 2.54 to 2.57 Å, and one O atom has moved 1.2 Å towards the defect's site. At a charge of +2, with one unpaired electron and 82% of the atoms' spin on one N and one O, it has 1 O at 1.37 Å, 1 Al at 1.92 Å and 2 Y at 2.51 to 2.64 Å, where O had 1 Al at 1.78 Å and 4 Y at 2.54 to 2.57 Å (of which 2 Y are now 2.80 to 3.00 Å away), and one O atom has moved 1.8 Å towards the defect's site. At a charge of +3, with two unpaired electrons and 83% of the atoms' spin on one N and one O, it has 1 O at 1.27 Å and 2 Y at 2.71 to 2.76 Å, where O had 1 Al at 1.78 Å and 4 Y at 2.54 to 2.57 Å (of which 2 Y are now 2.81 to 3.03 Å away and 1 Al is now 2.02 Å away), and one O atom has moved 1.8 Å towards the defect's site.", "These energies put the crystal 15 meV per atom above its competing phases of other formulas, which is within the functional's error, so it is taken as level with them, which narrows the chemical potentials' range or fixes them.", "At a charge of 0 the defect can capture an electron from the conduction-band bottom, which frees 3.94 eV. The atoms then move, by 2.8 amu^½ Å in mass-weighted distance, and give 1.37 eV to phonons, so the emission peaks at 2.57 eV. Of that relaxation, 0.39 eV is the correction for the cell's size, mostly for the ions' polarisation beyond it. The motion and its forces are only those within the cell. By the forces that set off that motion, the phonons' mean energy is 54 meV. That makes the band 0.64 eV wide at half its height in the cold, and 0.73 eV at 300 K. The classical barrier to capture and the Huang–Rhys factor are too sensitive to the small forces that were left on the initial structure to be given. Any error in HSE06's gap passes into these energies. Stiff modes rule the phonons' mean energy, so a Huang–Rhys factor made from it would be a lower bound. The electron is taken from its band's edge, though by this method it first traps itself in this crystal, by 0.61 eV, which would lower the zero-phonon line by as much. In our tests in GaN, this method's emission peaks were 0.15 to 0.9 eV too low.", "The spin isn't settled, since with no unpaired electrons the charge of +3 lies only about 0.12 eV higher than with two.", "N₂ and O₂ are taken as no richer than at 1000 K and 1 bar, and all else is at 0 K. With the Fermi level near enough to the valence-band top, or less than 1.61 eV below the conduction-band bottom, its energy is below zero, so it would form until it had pushed the Fermi level back.", "The charge +2 came out stable by no more than this method's error, so it may not be stable at all. Each charge's spin was chosen at a k-point that splits degenerate levels, and in PBEsol unless another came close there, so a higher one may be the true one. Only the nearest neighbours are listed, so longer bonds may be left out. HSE06 often makes so wide a gap too narrow, by a few tenths of an eV or, in the widest, by over 2 eV, so levels may lie further from one edge or both than is given, and one just inside the true gap may be missed. The edges' error also passes into the formation energies of charged states, and of those with a shallow or localised carrier.", "With two or more holes, this defect may have a lower structure than the search found, since the atoms around it can then bond or move in more ways than were tried. So the values that this is likeliest to change aren't given, and the others are for the structures that were found.", "The remaining notes are on the crystal's structure and ground state.", "Learned potentials relaxed some other structures of this formula and put them higher, and DFT didn't calculate them, so one may still be lower."]}, "run_times": {"this_property": ["Our DFT code, r²SCAN single point, 7 runs: from 17 s (80 atoms, 1 k-point, charged cell) to 39 s (80 atoms, 1 k-point) on 4 vCPUs (Intel Xeon), summing to 3.1 min.", "Our DFT code, HSE06 single point with band energies (20 atoms, 36 k-points, bands at 5 k-points): 1.9 min on 16 vCPUs (AMD EPYC).", "Our DFT code, r²SCAN single point with band energies (20 atoms, 90 k-points, bands at 4 k-points): 14 s on 4 vCPUs (AMD EPYC 9R45).", "Our DFT code, r²SCAN DFPT Γ-point phonons, permittivity and Born charges with their ground state (20 atoms, 48 k-points, further k-points of its own for the field's response): 39 s on 16 vCPUs (AMD EPYC).", "pydefect, finite-size charge corrections, 24 runs: 2 to 3 s each on 4 vCPUs, summing to 57 s.", "Its runs, timed or not, include those on the perfect crystal, and any on an element, but not those behind its hull of competing phases."]}}